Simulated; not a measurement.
{"formula": "CuNi2SbO6", "space_group": "P1", "property": "magnetic ground state among collinear orders", "method": {"name": "r²SCAN+U (U = 3 eV on Cu and 2.4 eV on Ni)", "program": "dft", "known_error": "On oxides and halides with a U in our tests, it told rightly whether a magnet has a net moment or is an antiferromagnet in 158 of 184, missed measured ordered moments by 0.3 μB on average, and gave an order to 10 of 11 that really have none. Its competing phases and elements may have used one too. Put on one zero, their energies agreed within 0.13 meV per atom in nine of ten, but about one magnetic run in fifty ended in another state."}, "notes": ["The moments are spins alone, and a site's is that within a sphere whose radius is about 0.4 of its atom's shortest bond.", "A label such as Ni1 counts that element's sites, in the structure's order.", "The values with spin–orbit coupling rest on a further run, with no atom moved and the spins started along c. All the others leave it out.", "In our tests on ten oxides and oxychlorides of divalent Cu, the gap in r²SCAN with a U missed measured ones by 0.4 eV on average, and was from 1.0 too narrow to 0.4 too wide.", "Where Cu is beyond divalent, the gap and the moments can be false: r²SCAN with a U gave both to LaCuO₃, whose films are paramagnetic metals (Wang et al., arXiv:2504.07369, 2025)."], "caution": "Some of these results are doubtful; see the notes after them.", "structure": {"cell": {"a": 4.976, "b": 5.105, "c": 5.316, "alpha": 63.09, "beta": 89.31, "gamma": 62.56}, "sites": [["Cu", "1a", 0, 0, 0], ["Ni", "1a", 0.2027, 0.5826, 0.6089], ["Ni", "1a", 0.7099, 0.5811, 0.1101], ["Sb", "1a", 0.5054, 0.9857, 0.5131], ["O", "1a", 0.1154, 0.0848, 0.3098], ["O", "1a", 0.3024, 0.0979, 0.8062], ["O", "1a", 0.4542, 0.4391, 0.3394], ["O", "1a", 0.582, 0.5157, 0.8107], ["O", "1a", 0.8036, 0.7782, 0.314], ["O", "1a", 0.9048, 0.7785, 0.8183]], "relaxed_in": "r²SCAN+U (U = 3 eV on Cu and 2.4 eV on Ni)", "starting_structure": "a calculated one from the Alexandria database"}, "values": {"magnetic_order": "antiferromagnetic", "kind_of_order_is_decided_in_this_method": true, "net_moment_μB_per_formula_unit": 0.0, "site_moments_μB": {"Cu": [0.72, -0.72], "Ni1": [1.55, -1.55], "Ni2": [1.27, -1.27], "O1": [0.08, -0.08], "O2": [0.03, -0.03], "O4": [0.08, -0.08], "O5": [0.04, -0.04], "O6": [0.1, -0.1]}, "with_spin_orbit": {"sizes_of_spin_moments_μB": {"Cu": 0.72, "Ni": {"from": 1.27, "to": 1.55}}}, "without_it_on_the_same_k_points": {"sizes_of_spin_moments_μB": {"Cu": 0.72, "Ni": {"from": 1.27, "to": 1.55}}}, "list_of_orders": [{"order": "the ground state's order (spins opposed in all of the Cu–Ni1 pairs at 2.81 Å, all of the Cu–Ni2 pairs at 2.96 Å, none at 2.98 Å, none of the Ni1–Ni2 pairs at 3.61 Å, all at 3.90 Å and all at 3.94 Å)", "energy_meV_per_magnetic_atom": -2.0}, {"order": "spins opposed in none of the Cu–Ni1 pairs at 2.81 Å, none of the Cu–Ni2 pairs at 2.96 Å, all at 2.98 Å, none of the Ni1–Ni2 pairs at 3.61 Å, all at 3.90 Å and all at 3.94 Å", "energy_meV_per_magnetic_atom": -1.8}, {"order": "parallel spins", "energy_meV_per_magnetic_atom": 0}, {"order": "Cu opposed to Ni (spins opposed in all of the Cu–Ni1 pairs at 2.81 Å, all of the Cu–Ni2 pairs at 2.96 Å, all at 2.98 Å, none of the Ni1–Ni2 pairs at 3.61 Å, none at 3.90 Å and none at 3.94 Å)", "energy_meV_per_magnetic_atom": 3.1}]}, "ground_state": {"method": "r²SCAN+U", "program": "dft", "energy_above_hull_meV_per_atom": 74}, "notes_on_the_results": {"notes": ["By their coarse meshes of k-points, the list's energies can be several meV off.", "Spins are opposed in all of the Cu–Ni1 pairs at 2.81 Å and in all of the Cu–Ni2 pairs at 2.95 Å. The spins form (010) layers 1.6 to 2.3 Å apart, two up and two down.", "This is the lowest state found from 33 collinear starts. The list's distances and energies, per Cu or Ni atom, are from rougher runs with fewer k-points, on the structure relaxed from parallel spins. With the two compared states relaxed and with the full k-points, this state lies 2.9 meV per Cu or Ni atom below parallel spins. The list leaves out further states, from +5.7 up.", "The electrons with a U may settle in several states, and this is the lowest that a search found in this cell."]}}